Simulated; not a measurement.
{"formula": "NiMn2I6", "space_group": "C2/m", "property": "refractive index and optical absorption", "method": {"name": "r²SCAN+U+rVV10 by independent particles, moved to HSE06's gap, without excitons, local fields, phonons or spin–orbit coupling", "program": "dft", "known_error": "We have no test on magnets, and in our tests on 54 other crystals with direct gaps over 1.2 eV, it missed the refractive index measured below the gap by 3% on average."}, "notes": ["In a magnet one shift for all transitions is crude, and those within an ion's own shell, which colour many such crystals, are missing. Local fields would lower the index and the absorption most for light polarised perpendicular to its layers. In our tests on four layered semiconductors, that index less the one within the layers was 0.2 to 0.6 too high, so a large birefringence may be half the real one, and a small one many times too small or of the wrong sign. If p, d or f levels of I form a band edge, spin–orbit coupling mixes them, which can brighten a weak or forbidden transition, though not one that parity forbids.", "Spin–orbit coupling, which is left out, narrows the band gap by an estimated 0.09 eV, and may move the onsets by as much.", "The onsets share the error of HSE06's gap. In our tests on 44 magnetic insulators of 3d metals, HSE06 missed the measured gap, mostly an edge of absorption, by 0.7 eV on average, and was usually too wide.", "Coordinates of k are in the reciprocal axes of the conventional cell.", "The remaining notes are on the crystal's structure and ground state.", "In our tests on five chlorides and bromides, the gap in r²SCAN with a U was up to 1.5 eV too narrow.", "r²SCAN+U+rVV10 can choose the wrong magnetic order, or give one to a crystal that really has none."], "caution": "The crystal's structure or ground state is in some doubt; see the notes after the results.", "structure": {"cell": {"a": 17.928, "b": 4.071, "c": 8.326, "beta": 104.32}, "sites": [["Ni", "2a", 0, 0, 0], ["Mn", "4i", 0.3338, 0, 0.6685], ["I", "4i", 0.1609, 0, 0.0821], ["I", "4i", 0.1663, 0, 0.5804], ["I", "4i", 0.5001, 0, 0.77]], "relaxed_in": "r²SCAN+U+rVV10 (U = 2.4 eV on Ni and 1.7 eV on Mn)", "starting_structure": "a calculated one from the Alexandria database"}, "values": {"refractive_index_at_long_wavelengths": 2.22, "electronic_permittivity": 4.93, "refractive_index_at_589_nm": 2.35, "refractive_index_at_589_nm_by_polarisation": {"at 29° from c": 2.28, "along b": 2.38, "at 44° from a": 2.38}, "birefringence_at_long_wavelengths": 0.076, "birefringence_at_589_nm": 0.102, "abbe_number": null, "onset_of_direct_absorption_at_1_per_μm_eV": 2.57, "onset_above_band_gap_eV": 0.31, "onset_of_direct_absorption_at_10_per_μm_eV": 3.26, "direct_absorption_at_589_nm_per_μm": 0, "efficiency_of_an_ideal_solar_cell_0.5_μm_thick_by_direct_absorption_percent": 10.5}, "ground_state": {"method": "r²SCAN+U+rVV10", "program": "dft", "energy_above_hull_meV_per_atom": 10, "magnetic_order": "ferrimagnetic", "kind_of_order_is_decided_in_this_method": false}, "notes_on_the_results": {"notes": ["Every transition is moved up by 0.75 eV, which makes the least direct gap 2.33 eV, as in HSE06. The band gap in HSE06 is 2.26 eV, and without phonons nothing is absorbed between the two.", "The transition across r²SCAN+U+rVV10's least direct gap, at the zone-boundary point k = (0, 0, 0.5), is forbidden or nearly so: its Kane energy 2|p|²/m is under 0.01 eV. The first transition at that point whose mean Kane energy is 1 eV or more lies 1.07 eV higher.", "The polarisations' onsets lie close together: their spread, from where one reaches 1 per μm to where all do, is 0.03 eV.", "Up to 9 eV, the mean ε₂, smoothed by 0.1 eV, has peaks of 1.4 at 3.3 eV, 7.8 at 6.6 eV and 7.6 at 7.6 eV.", "The mean index rises by 0.1871 from 656 to 486 nm, for an Abbe number of 7.2, which doesn't count, since the crystal absorbs at or near those wavelengths.", "Sunlight (AM1.5G) offers 9.6 mA/cm² above the band gap of 2.26 eV, of which a film 500 nm thick on a mirror, with no reflection at its front, absorbs 5.9 by direct transitions. With only the radiative loss of a perfect absorber with that gap, a film's efficiency would be 10.5%.", "The remaining notes are on the crystal's structure and ground state.", "The magnetic order is undecided, since the lowest states are too close to rank with confidence.", "The gap depends on the order: in r²SCAN+U+rVV10 and on the same k-points, another state, with opposed spins and no net moment, has a gap that is 0.10 eV wider."]}, "run_times": {"this_property": ["HSE06 single point with band energies (9 atoms, 30 k-points, bands at 9 k-points, spin-polarised): 1.9 min on 16 vCPUs (Intel Xeon).", "r²SCAN+U+rVV10 single point with independent-particle optics (9 atoms, 160 k-points, 80-point k-mesh for the optics, 146 bands, k·p interpolation between the k-points, spin-polarised): 59 s on 16 vCPUs (Intel Xeon).", "r²SCAN+U+rVV10 single point with independent-particle optics (9 atoms, 160 k-points, 1 k-point for the optics, 34 empty bands, spin-polarised): 48 s on 16 vCPUs (AMD EPYC).", "Together these used 59 vCPU-minutes."]}}